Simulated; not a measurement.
{"material": "amorphous Ge₄₉Te₃₃Se₁₈", "nominal_atomic_percent": {"Ge": 49.0, "Se": 18.0, "Te": 33.0}, "how_its_cells_were_made": "A learned potential (a NEP) cooled 6 melts of about 100 atoms (starting temperature 1200 K) at 0.7 to 6.3 K/ps, under 0.3 GPa, and another, PET-MAD, annealed them. VASP, in r²SCAN+rVV10 without spin, then relaxed each glass's atoms and volume at 0 K. The melts were cooled under a load, which was chosen to bring six trial glasses near their measured densities. So fast a quench leaves more disorder than a real glass has, and the composition may really crystallise or unmix.", "remarks": ["Some of these results are doubtful; see the notes after them."], "cell": "Number 4 of 5. One cell's values scatter about the glass's.", "atoms_in_the_cell": {"Ge": 49, "Se": 18, "Te": 33}, "structure": {"method": "A learned potential's quench, last relaxed in r²SCAN+rVV10 by our DFT code.", "cubic_cell_side_angstrom": 14.4, "positions_angstrom": {"Ge": [[0.11, 0.11, 1.58], [0.58, 1.91, 9.15], [12.69, 1.44, 0.52], [13.61, 3.14, 3.71], [13.16, 3.98, 6.0], [4.12, 12.03, 13.53], [13.58, 11.37, 3.39], [10.61, 0.16, 0.14], [11.01, 11.18, 8.89], [9.68, 12.53, 13.39], [2.84, 7.23, 8.77], [12.09, 10.33, 12.28], [13.88, 7.69, 6.91], [5.18, 0.79, 7.68], [2.76, 7.06, 11.81], [14.07, 9.11, 12.99], [9.24, 12.08, 5.66], [2.34, 5.73, 4.89], [6.16, 6.77, 3.16], [4.13, 11.95, 3.48], [5.43, 6.85, 10.9], [7.34, 10.57, 2.9], [0.98, 8.72, 10.95], [5.66, 13.92, 3.51], [9.12, 1.26, 7.49], [1.72, 0.16, 5.73], [6.19, 13.28, 12.54], [11.18, 3.21, 7.4], [1.15, 9.68, 0.59], [4.51, 4.95, 6.17], [6.94, 12.89, 5.44], [13.7, 5.69, 11.18], [4.49, 10.95, 10.16], [9.81, 4.0, 12.21], [7.29, 14.27, 1.6], [5.43, 2.57, 5.9], [8.77, 4.59, 6.44], [8.45, 8.78, 11.98], [11.98, 3.96, 10.88], [7.12, 5.69, 13.89], [0.11, 5.62, 0.93], [2.6, 0.19, 0.93], [9.18, 1.75, 13.2], [0.83, 12.99, 10.24], [9.86, 12.74, 10.86], [1.0, 3.86, 13.65], [3.28, 13.22, 9.55], [8.45, 4.85, 10.26], [10.25, 8.76, 5.64]], "Se": [[12.98, 6.89, 13.13], [7.81, 8.24, 2.34], [9.94, 10.65, 3.91], [13.55, 12.37, 1.14], [7.14, 13.75, 7.72], [7.43, 12.31, 0.13], [7.49, 3.67, 8.39], [1.54, 4.81, 11.36], [13.74, 7.41, 9.54], [2.05, 13.17, 13.41], [12.85, 6.26, 5.3], [7.9, 7.18, 9.93], [3.74, 13.34, 7.12], [10.83, 9.27, 10.51], [4.25, 5.21, 8.53], [3.49, 10.1, 12.18], [12.42, 2.11, 9.35], [9.53, 5.92, 13.62]], "Te": [[10.92, 13.77, 6.5], [9.69, 0.08, 2.57], [6.69, 6.43, 5.75], [8.78, 10.24, 7.53], [13.66, 2.09, 12.59], [4.46, 10.49, 1.38], [1.1, 10.57, 9.07], [4.5, 1.16, 10.14], [10.89, 5.46, 8.78], [14.35, 13.95, 7.85], [10.49, 10.26, 14.35], [6.5, 4.58, 1.8], [12.6, 9.91, 6.47], [14.03, 8.87, 2.65], [11.89, 3.61, 1.77], [1.72, 12.0, 4.54], [6.72, 1.73, 14.23], [7.96, 2.3, 5.11], [6.17, 4.21, 11.95], [7.04, 11.14, 10.97], [13.61, 0.56, 4.02], [3.17, 2.47, 13.99], [4.16, 1.62, 3.8], [1.07, 3.67, 7.14], [2.33, 7.12, 0.16], [3.72, 7.64, 3.43], [5.03, 8.83, 8.73], [8.95, 0.84, 10.74], [12.44, 12.88, 11.76], [1.51, 3.82, 2.7], [2.01, 8.14, 6.35], [5.69, 10.51, 5.21], [6.0, 7.99, 13.41]]}}, "density": {"method": "The volume that VASP's r²SCAN+rVV10 gave after the learned potential's quench.", "known_error": "It was about 4% under the measured density in 32 chalcogenide glasses and films.", "g_per_cm3": 5.11}, "thermal_conductivity": {"method": "Calculated by the harmonic theory of Allen and Feldman, in r²SCAN+rVV10 without spin, by our plane-wave PAW DFT code. That relaxed the cell's atoms again at its volume, to 0.003 eV/Å, and found its force constants by perturbation theory, at 300 eV and Γ. They were interpolated to 4×4×4 wavevectors. The long-ranged forces of the Born charges are left out in this cell, where the filled and empty levels at that k-point, which may be a defect's, lie within 0.5 eV, and the levels there are smeared by 0.05 eV. A mode's diffusivity sums its couplings to the others by the heat flux, and we gave that sum's delta function a Gaussian's standard deviation of 0.36 meV, which is four spacings of the lower half of the modes. The modes have Bose–Einstein statistics, and the structure is frozen at every temperature. Anharmonicity, the long free paths of sound waves, any electrons' heat and a film's interfaces are left out.", "known_error": "It usually reads low, and it failed its check on changes. For about 35 chalcogenide glasses and films at room temperature, it gave a median of about 0.75 of the measured value, and 0.6 to 1.15 for eight in ten. Most bulk selenides read about 0.7, as did Ge₂Sb₂Te₅, the best-measured film, while one laboratory's films and two Te-rich glasses mostly read high. It followed the changes among bulk Ge–Ga–Se glasses, but among like tellurides it did worse than assuming none. Other temperatures are unchecked, and many such glasses soften or crystallise below 600 K.", "at_300_k_w_per_m_k": 0.167, "along_x_y_and_z_at_300_k_w_per_m_k": [0.159, 0.168, 0.173], "by_temperature_w_per_m_k": {"100 K": 0.153, "150 K": 0.161, "200 K": 0.164, "250 K": 0.166, "300 K": 0.167, "400 K": 0.168, "500 K": 0.168, "600 K": 0.168}}, "notes_on_the_results": {"remarks": ["1 of the 6 melts showed Bragg peaks at first, and ended amorphous only when cooled again, faster.", "1 of the 6 melts ended with crystallites or stacked layers, and is left out."]}, "run_times": ["r²SCAN+rVV10 relaxation, perturbation theory and Allen–Feldman sums in our DFT code (100 atoms): 1,121 s on 16 vCPUs (AMD EPYC)."]}